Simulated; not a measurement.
{"step": "CHNH2* → CHNH* + H*", "face": "C54-TiSi₂(111)", "about": "Part of a network of reactions for the thermal atomic layer deposition of TiSi2 on itself. The slab was cut from the crystal at rev-vdW-DF2's lattice (a = 4.805, b = 8.267, c = 8.541 Å), and is 6.9 Å thick, with its lowest 42% of atoms held and Si outermost. In rev-vdW-DF2 it had the lowest surface energy of 26 endings of 9 low-index faces that aren't polar, each in its smallest cell, at chemical potentials midway between those of the film's equilibria with its two neighbouring solids. In rev-vdW-DF2's tests of this slab with Cl, CO and an adatom, a finer k-mesh than the energies' moved an energy of adsorption by up to 0.01 eV (1.1%), a wider cell (where the site was the same) by 0.006 eV (0.5%), and more held layers by 0.04 eV (3.5%), where the percentages are of those energies' mean size. The film is taken to be this form of the crystal, though it may grow in another, or be amorphous.", "method": "Plane-wave PAW DFT in our DFT code. rev-vdW-DF2 made the structures and vibrations, from starts that learned potentials proposed, and r²SCAN+rVV10, optB88-vdW and RPBE are single points on those structures. optB88-vdW is close kin to rev-vdW-DF2, so their agreement shows little, and RPBE has no dispersion, so it binds large fragments too weakly. A star marks what is adsorbed. Each fragment is alone in its cell on a clean face, where a film that grows is crowded and rough. Energies are electronic, with no zero-point energy unless they say so. The slab is Ti24Si48, with its lowest 30 atoms held, in a cell of 1.36 nm² by 22.5 Å, with a dipole correction. Its k-mesh is 2×2 shifted for structures and 3×3 for energies, which are extrapolated from a Gaussian smearing of 0.2 eV. Each energy had a search for lower electronic states. rev-vdW-DF2's also tested for a magnet, and the other methods have spin only where it found one. Wavenumbers are with the slab held still, so by the reduced mass the stretch of a bond to one of its atoms is too low, by up to about half where that atom is much the lighter. Reactants and products are each at their lowest found, and apart, from runs that aren't among those timed here. Atoms count as bonded within 1.22 times the sum of their covalent radii plus 0.1 Å, and hollows of different stacking aren't told apart.", "search": "The learned potential PET-MAD began 18 scans and 40 guesses with the bonds half made, and refined the lowest, which it also tried at 24 other places. Another learned potential climbed from 32 copies of the lowest tops. DFT tried 3 of the lowest paths, and a lower one may exist. Moves between sites and conformers are taken to be faster than the step. One calculator jumped between all these structures, which is the likely cause of any warning on its trajectory's energy.", "known_errors": ["Against 15 barriers of small molecules on Ru, Rh, Ir and NiAl, derived from measurements (three are those of functionals that match molecular beams, one of them RPBE), the mean absolute error was 0.41 eV (46% of the mean size) in rev-vdW-DF2, 0.50 (55%) in r²SCAN+rVV10, 0.35 (39%) in optB88-vdW and 0.16 (18%) in RPBE. On average rev-vdW-DF2 put the 7 from the gas 0.56 eV (77%) too low, the 5 splittings on the surface 0.29 eV (31%) too low and the 3 recombinations 0.28 eV (22%) too high. In rev-vdW-DF2, 29 differences between them of over 0.2 eV (0.87 on average) were 58% off, and 86% had the right sign. So rev-vdW-DF2 missed our pass mark (0.2 eV and 25%, with differences under 50% off and 85% right in sign). RPBE met it. Trends between faces are barely tested. No measured case had a halogen, a precursor or a large ligand, or was on Mo or a silicide.", "A random 162 steps were searched again on PET-MAD alone, about three times as hard and from another seed. In rev-vdW-DF2 its top was over 0.1 eV lower (about 14% of a typical barrier) in 24, and that much higher in 11. Only 10 of the lower ones were converged saddles that lead to the products, and those were at most 0.5 eV lower.", "As a test of the program alone, VASP made r²SCAN+rVV10 single points on the same structures for 1099 steps of smaller fragments without spin. Its barriers differed from our DFT code's by a mean 0.004 eV (0.6% of their mean size), and by at most 0.03."], "outcome": "The top is a saddle that was converged on DFT's forces, with a negative curvature along its mode. DFT relaxations from its two sides gave the structures before and after it. Those could stop at 0.05 eV/Å, so either may be a shelf and no true minimum.", "top_above_the_reactants_eV": {"rev-vdW-DF2": 1.01, "r²SCAN+rVV10": 1.08, "optB88-vdW": 1.04, "RPBE": 1.12, "range": "0.11 eV, 10% of their mean size (0.07 eV without RPBE)"}, "reaction_energy_eV": {"rev-vdW-DF2": -0.45, "r²SCAN+rVV10": -0.47, "optB88-vdW": -0.49, "RPBE": -0.34, "range": "0.15 eV, 34% of their mean size (0.04 eV without RPBE)", "signs": "agree"}, "rates": {"about": "By transition-state theory, at kT/h over the highest in free energy of the top and the two sides, with no tunnelling, diffusion or count of equivalent paths. Where two fragments meet, a constant is per site, and is to be multiplied by both coverages. The adsorbate's atoms vibrate harmonically on a rigid slab, with imaginary modes and those under 50 cm⁻¹ raised to that, which understates the entropy of what is loosely bound.", "°C": [200, 300, 400], "forward": {"rev-vdW-DF2_zero_point_change_to_the_top_eV": -0.18, "rev-vdW-DF2_prefactor_over_the_top_at_300_°C_per_s": "3.5e+12", "log10_rate_constant_per_s": {"rev-vdW-DF2": [3.6, 5.2, 6.3], "r²SCAN+rVV10": [2.9, 4.6, 5.9], "optB88-vdW": [3.3, 5.0, 6.1], "RPBE": [2.5, 4.3, 5.5], "range": [1.1, 0.9, 0.8], "range_without_RPBE": [0.7, 0.6, 0.4]}}, "backward": {"rev-vdW-DF2_zero_point_change_to_the_top_eV": -0.05, "rev-vdW-DF2_prefactor_over_the_top_at_300_°C_per_s": "9.4e+12", "log10_rate_constant_per_s": {"rev-vdW-DF2": [-2.2, 0.5, 2.4], "r²SCAN+rVV10": [-3.1, -0.2, 1.8], "optB88-vdW": [-2.9, -0.1, 1.9], "RPBE": [-2.2, 0.5, 2.4], "range": [0.9, 0.7, 0.6], "range_without_RPBE": [0.9, 0.7, 0.6]}}}, "in_rev-vdW-DF2": {"apart": {"CHNH2*": "C to 1 Si and 1 Ti; N to 1 Ti", "CHNH*": "C to 1 Si and 1 Ti; N to 1 Si and 1 Ti", "H*": "H to 1 Si and 1 Ti"}, "along_the_path": {"before": {"eV_against_the_top_on_the_structures_mesh": -1.03, "parting_N3–H5_Å": 1.02, "bonded": "C to 1 Si and 1 Ti; N to 1 Ti"}, "top": {"eV_against_the_top_on_the_structures_mesh": 0.0, "parting_N3–H5_Å": 1.31, "bonded": "C to 1 Si and 1 Ti; N to 1 Si and 1 Ti; H to 1 Ti"}, "after": {"eV_against_the_top_on_the_structures_mesh": -0.95, "parting_N3–H5_Å": 2.3, "bonded": "C to 1 Si and 1 Ti; N to 1 Si and 1 Ti; H to 1 Si and 2 Ti"}}, "at_the_top": {"bonds_to_the_slab_Å": {"C1–Si(s)": [1.81], "C1–Ti(s)": [2.34], "N3–Si(s)": [1.99], "N3–Ti(s)": [2.27], "H5–Ti(s)": [1.95]}, "own_bonds_Å": {"C1–H2": 1.09, "C1–N3": 1.43, "N3–H4": 1.03, "N3–H5": 1.31}, "bader_charge_e": -1.44, "bader_charges_e": {"C1": -0.67, "H2": 0.05, "N3": -1.28, "H4": 0.41, "H5": 0.05}, "work_function_eV": {"clean": 4.68, "with_it": 4.26}, "d_band_centre_of_the_bonded_atoms_when_clean_eV": 1.13, "largest_move_of_a_slab_atom_Å": 0.64, "wavenumbers_cm-1": "1057i 220 296 389 472 623 641 759 920 1055 1081 1248 1498 3040 3312", "structure_Å": "C1 0.00 0.00 1.15; H2 -0.47 0.59 1.94; N3 1.41 0.19 0.99; H4 1.96 0.32 1.85; H5 1.62 1.42 0.59; Ti(s) 0.47 0.99 -0.92; Si(s) -0.86 -1.24 0.13; Si(s) 2.32 -0.68 -0.54"}}, "run_times": ["a search for a fragment's poses with the learned potential PET-MAD (77 atoms): 172 s on 16 vCPUs (AMD EPYC).", "a search for a step's saddles with the learned potential PET-MAD (77 atoms): 686 s on 16 vCPUs (AMD EPYC).", "rev-vdW-DF2 search for a saddle and its ends in our DFT code, with the learned potential PET-MAD choosing the steps (77 atoms): 772 s on 16 vCPUs (AMD EPYC).", "rev-vdW-DF2 relaxation of a slab in our DFT code (72 atoms): 25 s on 16 vCPUs (AMD EPYC).", "rev-vdW-DF2 single point on a slab in our DFT code, with a search for lower electronic states, 3 runs (72 to 77 atoms): 15 to 291 s each on 16 vCPUs (AMD EPYC).", "r²SCAN+rVV10 single point on a slab in our DFT code, with a search for lower electronic states, 2 runs (72 to 77 atoms): 68 to 148 s each on 16 vCPUs (AMD EPYC).", "optB88-vdW single point on a slab in our DFT code, with a search for lower electronic states, 2 runs (72 to 77 atoms): 23 to 93 s each on 16 vCPUs (AMD EPYC).", "RPBE single point on a slab in our DFT code, with a search for lower electronic states, 2 runs (72 to 77 atoms): 31 to 37 s each on 16 vCPUs (AMD EPYC).", "searches for saddles and their ends with a learned potential, and not DFT (77 atoms): 15 s on one shared H100.", "rev-vdW-DF2 force constants of an adsorbate by finite differences in our DFT code (77 atoms): 416 s on 16 vCPUs (AMD EPYC)."]}